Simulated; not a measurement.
{"property": "core-level binding energies and their shifts (XPS)", "surface": "AlN(0001), with three F for every four top Al atoms", "species": "AlCl3 (aluminium trichloride), after a reaction on the surface. It is split into AlCl2 (bonded to the surface's Al and F) and Cl (bonded to the surface's Al). Within the adsorbate 1 Al–Cl bond opened. Within the slab 7 Al–F bonds opened and 3 Al–F bonds formed.", "structure_from": "r²SCAN+rVV10 in our DFT code relaxed it, after a search with a learned potential. That search was for the whole adsorbate and met this product on the way, so other products may lie lower, and the barrier to it wasn't calculated. In that functional it lies at -3.96 eV from the clean slab and the free adsorbate.", "series": ["Core levels of the products of the adsorption of the methylaluminium chlorides on AlN(0001), with three F for every four top Al atoms, changing the number of Cl", "Core levels of the products of the adsorption of compounds of Al on AlN(0001), with three F for every four top Al atoms, changing the ligands", "Core levels of the products of the adsorption of AlCl3 on F-ended (0001) faces of semiconductors, changing the compound", "Core levels of the products of the adsorption of AlCl3 on AlN(0001), changing how the surface is ended"], "slab": "The slab was cut from the bulk crystal, with 4 bilayers, and H on three in four of the back's N atoms, which fills its bands. The lowest 2 bilayers and those H are held. The top's arrangement is the lowest in DFT of several that annealing with the learned potential PET-MAD-S proposed. Here its cell has 48 N, 49 Al, 9 H, 9 F and 3 Cl in all, on 1.00 nm², which makes 1.00 of the added species per nm². The slab is undoped, so the field of the crystal's spontaneous polarisation isn't screened by carriers. Its lowest empty level lies at its back, which narrows its gap and can take an adsorbate's electron. In the pattern that was calculated for this cell, two F in three lean into uneven bridges.", "definition": "A binding energy is the energy that takes one electron out of that atom's core shell, with the other electrons relaxed and the nuclei held, as in the main line of an X-ray photoelectron spectrum (XPS). It counts from the clean face's vacuum level, with the substrate's own lines held where they are on the clean face, as spectra are aligned in practice. A measured spectrum counts from the sample's Fermi level, and so lies several eV lower, so it's the distances between the lines here, the substrate's included, that compare with one. A shift is this line less the other, so that a positive one is a higher binding energy. Its initial-state part is the change in the depth of the shell's Kohn–Sham level without a hole, and its final-state part is the rest, which is negative where the hole is better screened. Satellites, multiplets and vibrations are left out.", "method": "Plane-wave PAW DFT in VASP 6.6.1, in r²SCAN, HSE06 and PBEsol, all on that one structure, with a cutoff of 450 eV, real-space projectors, Gaussian smearing of 0.05 eV, the Γ point, and the Coulomb kernel cut off across the vacuum. The PAW files are N_GW, Al_GW, H, F and Cl_GW. Each energy is the difference of two self-consistent total energies, with and without the hole (ΔSCF). The hole is spherical and has no spin, and the rest of the core is frozen. The runs have no spin. The electron leaves the slab. Our own classical correction turns the thin slab, with a hole in every cell, into a thick solid with one hole. It treats the hole as a charge in a layered dielectric (after Komsa and Pasquarello, Phys. Rev. Lett. 110, 095505, 2013), whose permittivity is the slab's own answer to a field in r²SCAN. With a hole the bands' fillings are held, with few or no empty bands, so VASP's warnings of too few bands and of their order are expected. The energy is minimised until a step gains under 3 meV, or for at most 16 steps (twice, if those still gain over 30), in PBEsol from the ground state's orbitals, and then in each other functional from the last one's. That aims at the state which grows out of the ground state, though where the hole pulls an empty level down, electrons can drift into it. Charges are Bader's, from critic2, and count the hole's own. They're only a rough guide to a shift, since a hole makes its atom's basin swell, and the border between two atoms of one element moves easily. So a species' gain of Bader electrons overstates what the hole draws from the slab, most of all where its atom is bonded to the surface. A bond here is a distance within about 0.4 Å of the sum of two covalent radii.", "scale": "The calculation gives only differences, so each functional is made to match one measured line of each element, which no shift depends on: Al 2p3/2 at 72.7 eV from the Fermi level in aluminium (as given by Preobrajenski et al., 2021), with HSE06 made to match r²SCAN on AlCl3 gas instead; Cl 2p3/2 at 207.39 eV in HCl gas (as given by Beach, 1985); F 1s at 694.31 eV in HF gas (as given by Beach, 1985); N 1s at 405.52 eV in NH3 gas (as given by Jana and Herbert, 2023). ", "known_errors": "Our lab check was on OH, water and small molecules on oxides, half of them on TiO₂. r²SCAN missed 14 measured shifts between two lines of one element in one sample by 0.30 eV on average, or 11% of their mean size (HSE06 by 0.31 eV and PBEsol by 0.29 eV), and by 1.1 at most, and had the right sign in 14 of the 14 of 0.2 eV or more. It missed 4 distances between lines of unlike elements by 0.34 eV on average, or 0.16% (HSE06 by 0.26 eV and PBEsol by 0.53 eV), and by 0.5 at most. That met our own marks. It had no case like this one, with such a species on this sort of substrate, so these values' errors may be larger. The scale of Al is set in a metallic crystal, and carries over to other materials less well. On such scales r²SCAN's binding energies of gases were off from measurements by -0.1 to +0.1 eV for Sn, -1.2 to -0.3 eV for Ti, -1.1 to -0.3 eV for Cr, +0.3 to +0.4 eV for Fe and +0.2 to +0.9 eV for Co (at most 0.3%), and no other element was tested. A distance between such a line and another element's has that error too, and shifts between like compounds should be surer. On the molecules by which we chose the PAW files, r²SCAN's shifts differed on average from those of all-electron PySCF, whose whole core relaxes, by 0.15 eV for Al (6%; 6 molecules; 0.09 eV in the final-state part alone), 0.09 eV for Cl (3%; 7 molecules; 0.03 eV in the final-state part alone), 0.03 eV for F (3%; 8 molecules; 0.01 eV in the final-state part alone) and 0.04 eV for N (1%; 8 molecules; 0.02 eV in the final-state part alone). In tests on a few insulators and semiconductors, a line moved by 0.03 eV on average and 0.16 at most with the holes twice as far apart, at the same coverage (21 holes, in PBEsol); by 0.03 eV on average and 0.10 at most with a thicker slab (9 holes, in PBEsol); by 0.01 eV on average and 0.08 at most with a finer k-mesh (15 holes, in PBEsol); by 0.03 eV on average and 0.13 at most with a cutoff of 600 eV and exact projectors (9 holes, in r²SCAN). Between our thin slabs of one compound, the distance of the substrate's own lines from each other varies by up to about 0.4 eV (0.7 in SrTiO₃). No shift of a surface species from a free molecule was checked against measurements, and such a one also has the error of the face's vacuum level. The lines are for this coverage, and include the field of the species in the other cells. In three PBEsol tests outside metals, a quarter of the coverage moved a line by 0.14 to 0.37 eV, or 14 to 27% of the species' change to the vacuum level. A line also depends on its structure: bonds 0.02 Å shorter moved one molecule's Hf 4f by 0.22 eV.", "substrate": {"about": "Its own lines are of a hole on one atom near the clean slab's middle, which is only 5 Å under its outermost atoms, moved by their initial-state shifts to the mean of that element's atoms there.", "doubt": "This polar slab has a field of its own, which tilted the inner levels by about 0.38 eV a bilayer in a PBEsol test of one ending. That lowers the top's lines against the substrate's own by roughly 0.55 eV, which isn't taken out, and can be most of a shift.", "binding_energy_eV": {"Al 2p3/2": {"r²SCAN": 80.04, "HSE06": 80.06, "PBEsol": 79.88}, "N 1s": {"r²SCAN": 403.33, "HSE06": 403.48, "PBEsol": 403.47}}, "standard_deviation_of_those_atoms'_levels_in_r²SCAN_eV": {"Al": 0.25, "N": 0.09}, "electronic_permittivity_in_the_slab's_middle_in_r²SCAN": 4.3, "change_of_the_vacuum_level_from_the_clean_face's_in_r²SCAN_eV": 0.74}, "lines": [{"line": "Al 2p3/2", "atom": "Al1", "which_is": "Al in AlCl2, bonded to 2 Cl, and to 2 F of the surface", "atoms_like_it_with_itself": 1, "bond_lengths_ang": {"Cl": [2.04, 2.2], "surface F": [1.75, 1.75]}, "height_over_the_clean_face's_outermost_heavy_atom_ang": 1.0, "binding_energy_eV": {"r²SCAN": 82.58, "HSE06": 82.59, "PBEsol": 82.28}, "shifts": [{"from": "the substrate's own line", "eV": {"r²SCAN": 2.53, "HSE06": 2.53, "PBEsol": 2.4}, "initial-state_part_in_r²SCAN_eV": 1.7, "final-state_part_in_r²SCAN_eV": 0.83}, {"from": "free AlCl3's Al bonded to 3 Cl", "eV": {"r²SCAN": -0.06, "HSE06": -0.05, "PBEsol": -0.13}, "initial-state_part_in_r²SCAN_eV": 0.8, "final-state_part_in_r²SCAN_eV": -0.86}], "in_r²SCAN": {"bader_charge_without_and_with_the_hole_e": [2.46, 2.78], "species'_gain_of_bader_electrons_with_the_hole": 0.21, "correction_for_the_hole's_images_already_included_eV": 3.6}}, {"line": "Cl 2p3/2", "atom": "Cl2", "which_is": "Cl, bonded to Al of the surface", "atoms_like_it_with_itself": 1, "bond_lengths_ang": {"surface Al": [2.14]}, "height_over_the_clean_face's_outermost_heavy_atom_ang": 0.4, "binding_energy_eV": {"r²SCAN": 204.55, "HSE06": 204.56, "PBEsol": 204.58}, "shifts": [{"from": "free AlCl3's Cl bonded to Al", "eV": {"r²SCAN": -1.88, "HSE06": -1.87, "PBEsol": -1.86}, "initial-state_part_in_r²SCAN_eV": -0.41, "final-state_part_in_r²SCAN_eV": -1.47}], "in_r²SCAN": {"bader_charge_without_and_with_the_hole_e": [-0.78, 0.01], "species'_gain_of_bader_electrons_with_the_hole": 0.17, "correction_for_the_hole's_images_already_included_eV": 3.35}}, {"line": "Cl 2p3/2", "atom": "Cl3", "which_is": "Cl in AlCl2, bonded to Al, and to Al of the surface", "atoms_like_it_with_itself": 1, "bond_lengths_ang": {"Al": [2.2], "surface Al": [2.3]}, "height_over_the_clean_face's_outermost_heavy_atom_ang": 0.5, "binding_energy_eV": {"r²SCAN": 206.35, "HSE06": 206.37, "PBEsol": 206.31}, "shifts": [{"from": "free AlCl3's Cl bonded to Al", "eV": {"r²SCAN": -0.08, "HSE06": -0.06, "PBEsol": -0.13}, "initial-state_part_in_r²SCAN_eV": 1.27, "final-state_part_in_r²SCAN_eV": -1.35}], "in_r²SCAN": {"bader_charge_without_and_with_the_hole_e": [-0.78, -0.01], "species'_gain_of_bader_electrons_with_the_hole": 0.16, "correction_for_the_hole's_images_already_included_eV": 3.42}}, {"line": "Cl 2p3/2", "atom": "Cl4", "which_is": "Cl in AlCl2, bonded to Al", "atoms_like_it_with_itself": 1, "bond_lengths_ang": {"Al": [2.04]}, "height_over_the_clean_face's_outermost_heavy_atom_ang": 3.0, "binding_energy_eV": {"r²SCAN": 205.58, "HSE06": 205.6, "PBEsol": 205.63}, "shifts": [{"from": "free AlCl3's Cl bonded to Al", "eV": {"r²SCAN": -0.85, "HSE06": -0.83, "PBEsol": -0.81}, "initial-state_part_in_r²SCAN_eV": -0.04, "final-state_part_in_r²SCAN_eV": -0.81}], "in_r²SCAN": {"bader_charge_without_and_with_the_hole_e": [-0.75, 0.09], "species'_gain_of_bader_electrons_with_the_hole": 0.12, "correction_for_the_hole's_images_already_included_eV": 3.86}}, {"line": "Al 2p3/2", "atom": "Al5", "which_is": "surface Al bonded to 3 N, and to Cl of the species", "atoms_like_it_with_itself": 1, "bond_lengths_ang": {"N": [1.88, 1.9, 1.91], "species Cl": [2.14]}, "height_over_the_clean_face's_outermost_heavy_atom_ang": -1.7, "binding_energy_eV": {"r²SCAN": 79.91, "HSE06": 79.91, "PBEsol": 79.73}, "shifts": [{"from": "the substrate's own line", "eV": {"r²SCAN": -0.13, "HSE06": -0.15, "PBEsol": -0.15}, "initial-state_part_in_r²SCAN_eV": -0.27, "final-state_part_in_r²SCAN_eV": 0.14}], "in_r²SCAN": {"bader_charge_without_and_with_the_hole_e": [2.4, 2.65], "correction_for_the_hole's_images_already_included_eV": 3.14}}, {"line": "Al 2p3/2", "atom": "Al6", "which_is": "surface Al bonded to 3 N, and to Cl of the species", "atoms_like_it_with_itself": 1, "bond_lengths_ang": {"N": [1.86, 1.86, 1.89], "species Cl": [2.3]}, "height_over_the_clean_face's_outermost_heavy_atom_ang": -1.8, "binding_energy_eV": {"r²SCAN": 80.38, "HSE06": 80.4, "PBEsol": 80.19}, "shifts": [{"from": "the substrate's own line", "eV": {"r²SCAN": 0.34, "HSE06": 0.35, "PBEsol": 0.31}, "initial-state_part_in_r²SCAN_eV": 0.23, "final-state_part_in_r²SCAN_eV": 0.11}], "in_r²SCAN": {"bader_charge_without_and_with_the_hole_e": [2.39, 2.63], "correction_for_the_hole's_images_already_included_eV": 3.13}}, {"line": "F 1s", "atom": "F7", "which_is": "surface F bonded to Al, and to Al of the species", "atoms_like_it_with_itself": 2, "bond_lengths_ang": {"Al": [1.79], "species Al": [1.75]}, "height_over_the_clean_face's_outermost_heavy_atom_ang": 0.0, "binding_energy_eV": {"r²SCAN": 693.76, "HSE06": 693.68, "PBEsol": 693.59}, "in_r²SCAN": {"bader_charge_without_and_with_the_hole_e": [-0.89, -0.08], "range_of_the_like_atoms'_initial-state_shifts_from_this_one_eV": [0.0, 0.06], "correction_for_the_hole's_images_already_included_eV": 3.35}}, {"line": "Al 2p3/2", "atom": "Al8", "which_is": "surface Al bonded to F and 3 N", "atoms_like_it_with_itself": 3, "bond_lengths_ang": {"F": [1.65], "N": [1.9, 1.92, 1.93]}, "height_over_the_clean_face's_outermost_heavy_atom_ang": -1.7, "binding_energy_eV": {"r²SCAN": 79.68, "HSE06": 79.69, "PBEsol": 79.51}, "shifts": [{"from": "the substrate's own line", "eV": {"r²SCAN": -0.36, "HSE06": -0.36, "PBEsol": -0.37}, "initial-state_part_in_r²SCAN_eV": -0.78, "final-state_part_in_r²SCAN_eV": 0.42}], "in_r²SCAN": {"bader_charge_without_and_with_the_hole_e": [2.43, 2.77], "range_of_the_like_atoms'_initial-state_shifts_from_this_one_eV": [-0.04, 0.02], "correction_for_the_hole's_images_already_included_eV": 3.1}}, {"line": "Al 2p3/2", "atom": "Al9", "which_is": "surface Al bonded to 3 N and F", "atoms_like_it_with_itself": 1, "bond_lengths_ang": {"N": [1.86, 1.88, 1.91], "F": [1.93]}, "height_over_the_clean_face's_outermost_heavy_atom_ang": -1.8, "binding_energy_eV": {"r²SCAN": 80.95, "HSE06": 80.99, "PBEsol": 80.73}, "shifts": [{"from": "the substrate's own line", "eV": {"r²SCAN": 0.91, "HSE06": 0.94, "PBEsol": 0.85}, "initial-state_part_in_r²SCAN_eV": 0.64, "final-state_part_in_r²SCAN_eV": 0.27}], "in_r²SCAN": {"bader_charge_without_and_with_the_hole_e": [2.42, 2.68], "correction_for_the_hole's_images_already_included_eV": 3.06}}, {"line": "F 1s", "atom": "F10", "which_is": "surface F bonded to Al", "atoms_like_it_with_itself": 5, "bond_lengths_ang": {"Al": [1.65]}, "height_over_the_clean_face's_outermost_heavy_atom_ang": 0.0, "binding_energy_eV": {"r²SCAN": 690.05, "HSE06": 689.98, "PBEsol": 690.05}, "in_r²SCAN": {"bader_charge_without_and_with_the_hole_e": [-0.85, -0.01], "range_of_the_like_atoms'_initial-state_shifts_from_this_one_eV": [-0.09, 0.33], "correction_for_the_hole's_images_already_included_eV": 3.28}}], "agreement_of_the_functionals": {"shifts_whose_sign_they_agree_on": 7, "shifts_whose_sign_they_disagree_on": 0, "other_shifts_within_0.1_eV_of_zero_in_one_or_more": 2, "their_mean_span": "0.06 eV, or 7% of the shifts' mean size"}, "clean_face's_top_atoms'_binding_energies_in_r²SCAN_eV": ["F bonded to Al, 0.0 Å deep: 690.78", "Al bonded to 3 N and 2 F, 1.7 Å deep: 81.33", "F bonded to 2 Al, 0.5 Å deep: 692.13", "Al bonded to F and 3 N, 1.7 Å deep: 80.08", "Al bonded to F and 3 N, 1.8 Å deep: 80.69"], "structure": {"about": "In Å, with z along the outward normal. The atoms with lines are numbered, and the rest of the species and the slab's nearest atoms follow.", "cell_ang": [[10.752, 0.0, 0.0], [-5.376, 9.311, 0.0], [0.0, 0.0, 24.0]], "atoms": ["Al1 0.00 0.00 0.00", "Cl2 -1.32 -2.87 -0.57", "Cl3 1.05 1.88 -0.48", "Cl4 -0.23 -0.39 1.99", "Al5 -1.57 -2.86 -2.69", "Al6 1.15 1.83 -2.78", "F7 0.99 -1.04 -1.01", "Al8 -4.29 -1.29 -2.67", "Al9 1.25 -4.31 -2.77", "F10 -1.59 -6.03 -1.03", "Al -1.55 -5.93 -2.67", "F -4.22 -1.28 -1.02", "F -1.40 0.23 -1.03", "Al 1.15 -1.30 -2.78", "N 2.96 -4.48 -3.49", "N 0.25 3.35 -3.34", "N 2.94 1.81 -3.32", "N 0.23 -2.83 -3.34", "N -2.47 -4.39 -3.32", "N 0.24 0.26 -3.32", "N -5.15 0.28 -3.32", "N -2.47 -1.31 -3.32", "N 0.28 -5.87 -3.26", "N -5.23 -2.84 -3.27", "F 2.26 -3.24 -1.53", "Al 3.68 -2.91 -2.79", "F 3.64 0.04 -1.06", "Al 2.94 1.81 -5.21", "Al 0.24 3.36 -5.22", "Al 0.23 -2.85 -5.23", "N 1.14 1.81 -5.83", "Al 2.93 -4.42 -5.31", "Al 0.24 0.26 -5.23", "N 2.91 -1.30 -3.36"]}, "run_times": ["the ground state of a slab in VASP, in PBEsol and then r²SCAN and then HSE06, with its answer to a field (118 atoms): 1,034 s on 16 vCPUs (AMD EPYC).", "a core hole of a slab in VASP, in PBEsol and then r²SCAN and then HSE06, 10 runs (118 atoms): 402 to 646 s each on 16 vCPUs (AMD EPYC, Intel Xeon)."]}